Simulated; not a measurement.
{"formula": "C14H14Br2N6O", "space_group": "P-1", "property": "spin–orbit splittings at the band edges", "method": {"name": "r²SCAN with spin–orbit coupling", "program": "dft", "known_error": "In our tests on 11 semiconductors with no atom heavier than tellurium, r²SCAN's split-off energies were typically 5% under the measured ones (in Carrier and Wei, arXiv:cond-mat/0403409), while its gaps are usually too narrow, and its spin splittings have had only one test against measurement (Sakano et al., arXiv:1205.3005)."}, "notes": ["The bands, and so the gap, were made self-consistent with spin–orbit coupling, with no atom moved.", "The crystal has an inversion, which with time reversal keeps every level twofold, so no band's spins are split.", "Coordinates of k are in the reciprocal axes of the conventional cell.", "The remaining notes are on the crystal's structure and ground state.", "In a crystal of molecules, the gap in r²SCAN+rVV10 was typically 35 to 45% narrower than by G₀W₀ in our tests."], "values": {"r²SCAN_gap_without_the_coupling_eV": 3.02, "r²SCAN_gap_with_the_coupling_eV": 3.02, "valence_top_at": "near k = (−0.21, 0.46, 0.08)", "conduction_bottom_at": "zone-boundary point k = (0, 0.5, 0)", "valence_spin_splitting_meV": 0, "valence_spin_splitting_coefficient_α_eV_Å": 0, "conduction_spin_splitting_meV": 0, "conduction_spin_splitting_coefficient_α_eV_Å": 0}, "structure": {"cell": {"a": 6.962, "b": 7.538, "c": 16.258, "alpha": 99.14, "beta": 96.64, "gamma": 107.57}, "sites": [["C", "2i", 0.0109, 0.3708, 0.3327], ["C", "2i", 0.0124, 0.765, 0.6179], ["C", "2i", 0.0263, 0.412, 0.8322], ["C", "2i", 0.09, 0.6925, 0.7509], ["C", "2i", 0.1149, 0.6118, 0.8232], ["C", "2i", 0.1312, 0.9559, 0.6508], ["C", "2i", 0.2273, 0.2076, 0.0454], ["C", "2i", 0.205, 0.8876, 0.7782], ["C", "2i", 0.3207, 0.1071, 0.2385], ["C", "2i", 0.3408, 0.3283, 0.1283], ["C", "2i", 0.3711, 0.2749, 0.2075], ["C", "2i", 0.391, 0.1268, 0.3235], ["C", "2i", 0.4876, 0.4463, 0.2648], ["C", "2i", 0.4926, 0.6954, 0.625], ["H", "2i", 0.0706, 0.3155, 0.7864], ["H", "2i", 0.0631, 0.1842, 0.0406], ["H", "2i", 0.1021, 0.518, 0.3582], ["H", "2i", 0.1405, 0.6322, 0.179], ["H", "2i", 0.0776, 0.3968, 0.8958], ["H", "2i", 0.1478, 0.059, 0.6103], ["H", "2i", 0.2353, 0.9703, 0.198], ["H", "2i", 0.2496, 0.0691, 0.0376], ["H", "2i", 0.2807, 0.2753, -0.006], ["H", "2i", 0.3234, 0.7649, -0.0017], ["H", "2i", 0.4085, 0.0289, 0.8964], ["H", "2i", 0.3956, 0.2719, 0.7607], ["H", "2i", 0.3846, 0.684, 0.078], ["H", "2i", 0.4383, 0.6864, 0.5586], ["O", "2i", 0.3694, 0.7985, 0.06], ["N", "2i", 0.2277, 0.0193, 0.7306], ["N", "2i", 0.2344, 0.7466, 0.8869], ["N", "2i", 0.2866, 0.9144, 0.8606], ["N", "2i", 0.4317, 0.5138, 0.1375], ["N", "2i", 0.443, 0.5347, 0.6532], ["N", "2i", 0.4819, 0.4142, 0.7799], ["Br", "2i", 0.125, 0.3046, 0.4957], ["Br", "2i", 0.3347, 0.9131, 0.3757]], "relaxed_in": "r²SCAN+rVV10", "starting_structure": "a measured one from the Crystallography Open Database"}, "ground_state": {"method": "r²SCAN+rVV10", "program": "dft", "energy_above_hull_meV_per_atom": 280, "magnetic_order": "none"}, "notes_on_the_results": {"notes": ["Without the coupling, neither edge is a threefold level that lies clear of the other bands, so no split-off energy is given."]}, "run_times": {"this_property": ["r²SCAN single point, 2 runs (74 atoms): 19 s (18 k-points) and 40 s (50 k-points) on 16 vCPUs (Intel Xeon).", "r²SCAN single point with band energies, 3 runs (74 atoms, 18 k-points): from 22 s (bands at 15 k-points) to 65 s (bands at 60 k-points) on 16 vCPUs (Intel Xeon), summing to 2.2 min.", "r²SCAN+SOC single point with band energies (74 atoms, 18 k-points, with a search for the band edges over many further k-points): 52 s on 16 vCPUs (Intel Xeon).", "Together these used 66 vCPU-minutes."]}}